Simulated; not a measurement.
{"formula": "RbK3U2Te6", "space_group": "C2/m", "property": "band gap", "method": {"name": "HSE06, without phonons or spin–orbit coupling", "program": "dft", "known_error": "We have no test on such magnets, and in our tests on four magnetic dioxides of actinides HSE06 missed the measured gap by 0.3 eV on average."}, "notes": ["The least direct gap is taken within one spin.", "HSE06's band edges were sought on its k-mesh, at points where the ground state's bands lie at or near their edges, and where its own levels pointed to a narrower gap. So a place that symmetry doesn't fix is usually taken from those bands, and is only rough.", "HSE06 with spin–orbit coupling isn't set up here for magnets.", "Spin–orbit coupling, which is left out, splits a partly filled f shell, and may change this gap markedly.", "Coordinates of k are in the reciprocal axes of the conventional cell.", "The remaining notes are on the crystal's structure and ground state.", "A partly filled 5f shell has several states in r²SCAN, and a calculation can end in one that is up to 0.1 eV per atom above the lowest, with another gap and another ranking of the magnetic orders. In our tests, r²SCAN's volumes for metals with moments on uranium ran from 4% too small to 7% too large.", "DFT can miss strong correlation in the 5f bands of uranium, so the real states at the Fermi level may be quite different.", "The ground state's two gaps alone don't show whether spin–orbit coupling has inverted the bands.", "r²SCAN+rVV10 can give a metal moments that are too large, or that the real one lacks, and can choose the wrong order."], "caution": "The crystal's structure or ground state is in some doubt; see the notes after the results.", "values": {"band_gap_eV": 1.91, "gap_type": "indirect, but nearly direct", "valence_top_at": "zone-boundary point k = (0.5, 0.5, −0.5)", "conduction_bottom_at": "near k = (0, 0.67, 0)", "least_direct_gap_eV": 1.93, "least_direct_gap_at": "Γ", "band_gap_with_spin_orbit_eV": null}, "structure": {"cell": {"a": 8.001, "b": 13.935, "c": 8.658, "beta": 108.77}, "sites": [["Rb", "2a", 0, 0, 0], ["K", "2d", 0, 0.5, 0.5], ["K", "4g", 0, 0.345, 0], ["U", "4h", 0, 0.1673, 0.5], ["Te", "4i", 0.2103, 0, 0.7084], ["Te", "8j", 0.2426, 0.1849, 0.2855]], "relaxed_in": "r²SCAN+rVV10", "starting_structure": "a calculated one, made by putting other elements into a structure from the Materials Project or the Crystallography Open Database and relaxing it with the learned potential PET-OMat"}, "ground_state": {"method": "r²SCAN+rVV10", "program": "dft", "energy_above_hull_meV_per_atom": 0, "band_gap_eV": 0.0, "band_gap_with_spin_orbit_eV": 0.09, "magnetic_order": "ferromagnetic", "kind_of_order_is_decided_in_this_method": false}, "notes_on_the_results": {"notes": ["Both edges belong to the majority spin.", "The structure was relaxed as a metal's, since r²SCAN+rVV10 leaves it no gap.", "The remaining notes are on the crystal's structure and ground state.", "The ground state's moments on uranium are the spins alone, without the orbital moments that spin–orbit coupling brings. The real moments on uranium, and their order, may be quite different, and in many such metals they vanish.", "The magnetic order is undecided, since an order that lay near or below parallel spins in rougher runs has no final run on this structure.", "The gap depends on the magnetic order: on the k-points of the final runs in r²SCAN+rVV10, an order with opposed spins at +14.0 meV per U has a gap of about 0.4 eV, where the given order has none.", "The ground state's bands, in r²SCAN+rVV10, touch or overlap only slightly, and that functional can close a real gap."]}, "run_times": {"this_property": ["HSE06 single point with band energies (12 atoms, 3×3×3 k-mesh, bands at 12 k-points, spin-polarised): 30 min on 32 vCPUs (Intel Xeon).", "PBEsol+U single point, 2 runs (12 atoms, 8 k-points, spin-polarised): 27 to 78 s each on 4 vCPUs (Intel Xeon).", "PBEsol+U single point (12 atoms, 8 k-points, spin-polarised): 3.1 min on 16 vCPUs (Intel Xeon).", "PBEsol+U search for the lowest filling of the orbitals (12 atoms, 8 k-points, spin-polarised, light settings): 71 s on 4 vCPUs (Intel Xeon).", "HSE06 single point with band energies, with its SCF unconverged, 2 runs (12 atoms, 3×3×3 k-mesh, bands at 12 k-points, spin-polarised): 4.0 to 5.0 min each on 32 vCPUs (Intel Xeon).", "Together these used 22 vCPU-hours."]}}